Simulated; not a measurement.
{"title": "A matched pair for the selective deposition of Mo: MoO₂Cl₂, with SiMe₃(NMe₂) as the inhibitor, on Mo(110) and on AlN", "precursor": "MoO₂Cl₂ [dichlorodioxomolybdenum]", "inhibitor": "SiMe₃(NMe₂) [(dimethylamino)trimethylsilane]", "co-reactant": "H₂ [hydrogen]", "series": ["Selective deposition: MoO₂Cl₂ [dichlorodioxomolybdenum], after each inhibitor, on two surfaces. The first is bare Mo(110), and the second is AlN(0001), with NH₂ on three in four of the top Al atoms and NH₃ on the rest", "Selective deposition: MoO₂Cl₂ [dichlorodioxomolybdenum], after SiMe₃(NMe₂) [(dimethylamino)trimethylsilane], on two surfaces. The first is bare Mo(110), and the second is each member in turn"], "method": "Plane-wave PAW DFT, on periodic slabs. Learned potentials quenched any glass and proposed the poses and paths, and r²SCAN+rVV10 refined the lowest, so it gives the structures, bond lengths and charges. The other functionals' energies are single points on those structures, with hybrids only where the slab has a gap. A lower pose or path may exist, and only a few sorts of first reaction were searched. On a layer those were up to three sorts at what is left of the surface, and one attack on the inhibitor.", "known_errors": "Such calculations failed our test of whether they predict a measured selectivity. A kinetic rule, which we fixed beforehand, turned their energies into a call of growth on one surface, on the other, or with no selectivity. It was right for 22 of 50 published cases (44%), where always saying “no selectivity” is right for 25. Of the 25 selective cases it got 6 and had 3 backwards, and it called 9 of the other 25 selective. Where all the functionals agreed it was right for 19 of 38. On 24 further cases it got 11, as does that same guess. This tests the slabs, the energies and that rule together, and says nothing of any one energy's accuracy. The simpler comparisons of rates that are given here weren't tested themselves, and neither they nor the methods' agreement should be read as a forecast of whether or where a film grows. Each surface is one small, ideal patch, which is taken to stay as it is. A rate is that of the most reactive site that was found, however scarce, so a face with few such sites can seem as reactive as one with many. Steps, grain boundaries, dirt, later reactions, the precursor's decomposition in the gas and the growth of nuclei are left out, so a ratio of first steps' rates isn't a film's selectivity. This method's transition states missed our check against measurements: r²SCAN+rVV10 put 18 of 19, mostly of small molecules on silicon and metals, lower against the gas than experiments do, and was off by 0.38 eV on average (76% of their mean size, or 3.7 decades in a rate at 250 °C), and rev-vdW-DF2 by 0.30 eV (59%). A second check judged r²SCAN+rVV10's mean errors by pass marks that we fixed beforehand. Its measurements are mostly of small molecules, and its desorptions mostly of weakly bound ones, near 200 K. The 55 free-energy barriers to desorption from metals were 22% off, mostly too high, which passes, but is no better than guessing one value for all (rev-vdW-DF2 was 30% off, mostly too low, and misses). Without Au and Ag r²SCAN+rVV10's error is 32%, which would miss. The 31 on bare oxides and graphite were 18% off, which passes (rev-vdW-DF2 was 29% off, and misses). The 20 prefactors of desorption were 1.5 decades off, mostly too high, which only just passes, but is no better than guessing one value for all. The 16 free-energy barriers to a first reaction on metals were 26% off, mostly too low, which misses (rev-vdW-DF2 was 26% off, mostly too low, and misses). The 14 free-energy barriers to a layer's decomposition on metals were 51% off, mostly too high, which misses, and is no better than guessing one value for all (rev-vdW-DF2 was 50% off, and misses). The worst was four times too high, in a perfect layer that left its fragments no free site, and 3 more layers gave no value. The 10 chances that a precursor reacts at a collision were 4.2 decades off, too high in 8, which misses, and is no better than guessing one value for all (rev-vdW-DF2 was 4.0 decades off, too high in 8, and misses). About half of those references are our estimates from the dose that saturates a face, whereas the calculation is for its best site. The 12 chances that H₂ or CH₄ reacts at a collision with a metal were 1.6 decades off, too high in 12, which passes (rev-vdW-DF2 was 1.0 decades off, too high in 10, and passes). The 43 full layers' densities were 27% off, which misses. On metals the outcome was right for 42 of 43 molecules that react on heating, and 18 of 27 that leave whole, which misses. Another 5 of its slowest cases hadn't ended. No rate was checked for a precursor of Mo, Ru or Hf, on a native oxide, or for any precursor on a layer.", "definitions": "Energies are electronic ones, in eV, with no zero-point term. A binding energy, a top and a reaction energy count from the surface and the molecule apart, and are negative where they lie lower. A reaction's top is its highest saddle, or what stands in for one, and its products may lie higher still. Its barrier is that top above the whole molecule's bound state, as it's given. No barrier was searched between that state and the gas or a path's start, so the desorption barrier is taken as the binding's size. A reaction's values are those of the site where its path was followed, and its product may lie lower at another. A table of the fastest reaction's rates takes each method's own fastest at each temperature. Where an earlier saddle is given, though, it does lie between the gas and the bound state, and the top is the highest after it. But on a layer each reaction's way in from the gas was followed too, and gives the top where it's the harder step. A layer's loss counts from the intact layer, with any co-reactant apart. It's that of one of the better-held molecules, so a weaker one may go sooner, and the last ones later. A method that has no value for it is given r²SCAN+rVV10's in the fates. Those and the uptakes are a freshly dosed layer's, before any co-reactant. A star marks what is bound to the surface, and ·H a molecule or ligand that has taken up a hydrogen.", "rates": {"about": "Rates are by transition-state theory, from each named method's energies on r²SCAN+rVV10's structures, with a value for each temperature. The spread is the range of the methods' logarithms. rev-vdW-DF2 and optB88-vdW are close kin, so their agreement shows little. Gases are ideal, with their translation, rigid rotation, symmetry number and spin. Calculated vibrations are r²SCAN+rVV10's harmonic ones, of the whole molecule and of the surface's light atoms that it engages. A small imaginary one counts as real, and any under 50 cm⁻¹ is raised to that. Vibrations from the clean face are r²SCAN+rVV10's harmonic ones for the same sort of state without the inhibitor, so they leave out any entropy that crowding takes. Estimated vibrations come from a rule of ours, which turns a gas's rigid motions into soft vibrations and is fitted to calculated ones, so their prefactors are only typical ones. On 919 calculated states, most of them outside that fit, it misses the free energy's thermal part by 12% on average (about 13-fold in a rate at 280 °C), and by far more with bulky ligands, so it's shifted to match a like calculated state where there is one. Every site is taken to cover 0.2 nm², to match the calculated one, to ignore its neighbours and to trap each molecule that strikes it while it's empty. Desorption follows from that by detailed balance. Where an earlier saddle lies between the gas and the bound molecule, desorption has to cross that too. “At once” marks a constant over kT/h, about 10¹³ s⁻¹, where this theory fails and no spread is given. A reaction's rate is how fast an unreacted site is converted for good, if that were its only reaction. A product can fall back until its by-product leaves, or until a further step uses it up, which is assumed to take a second. Only the time that a site spends unreacted is counted, so a rate can exceed that step's. A reaction with no barrier, whose product lies below the bound molecule, is taken straight from the gas, with no wait as that molecule, so its rate is an upper limit. A layer's group that leaves as a molecule counts as lost only once it's in the gas. An H atom that splits off an arriving molecule on a metal is assumed not to return. The rate includes the wait for a molecule, so it can't exceed the collisions, and methods that all reach that limit may still differ on the barrier. Tunnelling, other conformers and a weakly bound molecule's free gliding are left out, so the spread isn't the whole error. These are single steps on an ideal face, and not rates of growth.", "celsius": [250, 400, 550], "pressures_Pa": {"precursor": 10, "inhibitor": 100, "co-reactant": 100}}, "surfaces": {"Mo(110)": {"is": "bare Mo(110)", "work_function_eV": {"r²SCAN+rVV10": 4.74}}, "AlN": {"is": "AlN(0001), with NH₂ on three in four of the top Al atoms and NH₃ on the rest", "note": "The slab is undoped, so the field of the crystal's spontaneous polarisation isn't screened by carriers. Its lowest empty level lies at its back, which narrows its gap and can take an adsorbate's electron.", "slab's_band_edges_from_the_vacuum_eV": {"r²SCAN+rVV10": {"highest_filled": -5.23, "lowest_empty": -2.35}, "HSE06-D3(BJ)": {"highest_filled": -5.87, "lowest_empty": -2.41}}}}, "precursor_on_the_clean_surfaces": {"Mo(110)": {"cell": "1.12 nm², 64 atoms before the gas, 3×3 k-points and 540 eV", "doubts": ["Some of these results are doubtful; see the notes after them."], "whole_molecule": {"held_by": "4 bonds between its Mo and the face's Mo, 4 bonds between its O and the face's Mo and 5 bonds between its Cl and the face's Mo", "shortest_distances_Å": {"its Mo to the face's Mo": 2.39, "its O to the face's Mo": 1.91, "its Cl to the face's Mo": 2.51}, "its_most_stretched_bond": "Mo–Cl, by 27%", "bader_charge_of_the_bound_molecule_e": -2.42, "binding_energy_eV": {"r²SCAN+rVV10": -5.06, "rev-vdW-DF2": -4.54, "optB88-vdW": -4.52, "spread": "0.54 eV (11%)"}, "vibrations": "calculated", "desorption": {"log10_prefactor_per_second_at_400_C": 17.6, "log10_rate_constant_per_second": {"r²SCAN+rVV10": [-30.1, -19.5, -12.7], "rev-vdW-DF2": [-25.1, -15.5, -9.5], "optB88-vdW": [-24.9, -15.4, -9.4], "spread": [5.2, 4.1, 3.3]}}}, "fastest_reaction_by_r²SCAN+rVV10_at_400_C": {"equation": "MoO₂Cl₂ → MoO₂Cl* + Cl*", "doubts": ["Some of these results are doubtful; see the notes after them."], "sort": "scission of its Mo–Cl bond", "bader_charge_of_the_gas's_atoms_at_its_end_e": -2.71, "vibrations": "calculated", "notes_on_the_results": {"doubts": ["No barrier was found on the path to its product, so its rate is an upper limit.", "Its reaction energy is that of a lower form of the product, to which no way was calculated."]}}, "other_reactions": [{"equation": "MoO₂Cl₂ → MoOCl* + O* + Cl*, in which further bonds part too", "doubts": ["Some of these results are doubtful; see the notes after them."], "notes_on_the_results": {"doubts": ["Another proposed path, which might be lower, came to nothing in DFT.", "One of its bonds parts where no saddle was located, so its saddle is that of another stage.", "Bonds other than its own changed too, and the energies include that."]}}], "notes_on_the_results": {"doubts": ["The bound molecule has a bond far longer than in the gas (Mo–Cl, by 27%), so it's only loosely called whole.", "The single point of the bound molecule has a force of 0.18 eV/Å, where the run that made its structure had 0.02. That run had no spin, and the single point has moments."]}}, "AlN": {"cell": "1.00 nm², 144 atoms before the gas, 1×1 k-points and 540 eV", "doubts": ["Some of these results are doubtful; see the notes after them."], "whole_molecule": {"held_by": "1 bond between its Mo and the face's N, 3 hydrogen bonds between its O and the face's H and 3 hydrogen bonds between its Cl and the face's H", "shortest_distances_Å": {"its Mo to the face's N": 1.78, "its O to the face's H": 1.53, "its Cl to the face's H": 2.18}, "its_most_stretched_bond": "Mo–Cl, by 15%", "bader_charge_of_the_bound_molecule_e": -0.87, "binding_energy_eV": {"r²SCAN+rVV10": -0.87, "rev-vdW-DF2": -0.64, "optB88-vdW": -0.75, "HSE06-D3(BJ)": -1.11, "ωB97M-V": -0.66, "spread": "0.47 eV (54%)"}, "vibrations": "calculated and estimated", "desorption": {"log10_prefactor_per_second_at_400_C": 13.4, "log10_rate_constant_per_second": {"r²SCAN+rVV10": [9.6, 10.4, 11.0], "rev-vdW-DF2": [9.9, 10.7, 11.2], "optB88-vdW": [9.8, 10.6, 11.1], "HSE06-D3(BJ)": [8.7, 9.8, 10.5], "ωB97M-V": [8.6, 9.7, 10.3], "spread": [1.3, 1.0, 0.9]}}}, "fastest_reaction_by_r²SCAN+rVV10_at_400_C": {"equation": "N–H* + MoO₂Cl₂ → N–MoO₂Cl* + HCl", "doubts": ["Some of these results are doubtful; see the notes after them."], "sort": "exchange of its Cl with the face's N–H", "lengths_at_its_top_Å": {"N–H, parting": 1.03, "Mo–Cl, parting": 2.46, "Mo–N, forming": 2.08}, "reaction_energy_with_the_by_product_in_the_gas_eV": {"r²SCAN+rVV10": -0.24, "rev-vdW-DF2": -0.18, "optB88-vdW": -0.26, "HSE06-D3(BJ)": -0.52, "ωB97M-V": -0.23, "spread": "0.34 eV (142%)"}, "the_same_with_the_product_settled_to_a_lower_form_which_the_rates_do_not_use_eV": {"r²SCAN+rVV10": -0.38, "rev-vdW-DF2": -0.3, "optB88-vdW": -0.39, "HSE06-D3(BJ)": -0.65, "ωB97M-V": -0.42, "spread": "0.35 eV (92%)"}, "desorption_barrier_of_the_by_product_eV": {"r²SCAN+rVV10": 0.94, "rev-vdW-DF2": 0.84, "optB88-vdW": 0.87, "HSE06-D3(BJ)": 1.0, "ωB97M-V": 0.77, "spread": "0.23 eV (24%)"}, "vibrations": "calculated", "log10_prefactor_per_second_at_400_C": 13.4, "notes_on_the_results": {"doubts": ["Its saddle is very loose, or another motion's.", "At its path's end the HCl has given its proton to another atom, so its desorption energy includes its forming again.", "A path with a saddle 0.17 eV lower was passed over, for its poorer product or its other stages."]}}, "other_reactions": [{"equation": "N–H* + MoO₂Cl₂ → N–MoOCl₂(OH)*", "doubts": ["Some of these results are doubtful; see the notes after them."], "r²SCAN+rVV10": {"earlier_saddle_on_the_way_to_the_bound_molecule_eV": -0.45, "reaction_energy_eV": -1.07}, "notes_on_the_results": {"doubts": ["At 400 °C its product mostly falls back.", "The bound molecule, or a like form of it, lies on its path, past a saddle at -0.45 eV in r²SCAN+rVV10. That saddle counts in the rate from the gas and in desorption, though another way in might be lower. The top that is given is the highest after it, and its vibrations are estimated.", "Its reaction energy is that of a lower form of the product, to which no way was calculated."]}}], "notes_on_the_results": {"doubts": ["2 of the face's protons moved to, or well towards, another atom under the bound molecule. The binding includes that, and no barrier to it was searched for."]}}}, "inhibitor_on_the_clean_surfaces": {"Mo(110)": {"cell": "1.12 nm², 64 atoms before the gas, 3×3 k-points and 510 eV", "whole_molecule": {"held_by": "1 bond between its N and the face's Mo", "shortest_distances_Å": {"its N to the face's Mo": 2.45}, "its_most_stretched_bond": "Si–N, by 5%", "bader_charge_of_the_bound_molecule_e": -0.12, "binding_energy_eV": {"r²SCAN+rVV10": -1.33, "rev-vdW-DF2": -1.1, "optB88-vdW": -1.15, "spread": "0.23 eV (17%)"}, "vibrations": "calculated", "desorption": {"log10_prefactor_per_second_at_400_C": 18.3, "log10_rate_constant_per_second": {"r²SCAN+rVV10": [6.1, 8.9, 10.6], "rev-vdW-DF2": [8.4, 10.6, 12.0], "optB88-vdW": [7.9, 10.3, 11.7], "spread": [2.3, 1.7, 1.4]}}}, "fastest_reaction_by_r²SCAN+rVV10_at_400_C": {"equation": "SiMe₃(NMe₂) → C₅H₁₄NSi* + H*, by C–H scission", "doubts": ["Some of these results are doubtful; see the notes after them."], "sort": "scission of one of its C–H bonds", "lengths_at_its_top_Å": {"C–H, parting": 1.43}, "bader_charge_of_the_gas's_atoms_at_its_end_e": -1.11, "barrier_eV": {"r²SCAN+rVV10": 0.41, "rev-vdW-DF2": 0.4, "optB88-vdW": 0.48, "spread": "0.08 eV (20%)"}, "top_eV": {"r²SCAN+rVV10": -0.92, "rev-vdW-DF2": -0.7, "optB88-vdW": -0.67, "spread": "0.25 eV (27%)"}, "vibrations": "calculated", "log10_prefactor_per_second_at_400_C": 12.0, "notes_on_the_results": {"doubts": ["By r²SCAN+rVV10 at 400 °C its H could return within a second, so its rate holds only if that H is carried off.", "Its reaction energy is that of a lower form of the product, to which no way was calculated."]}}, "other_reactions": [{"equation": "SiMe₃(NMe₂) → SiC₄H₁₂N* + CH₃*", "doubts": ["Some of these results are doubtful; see the notes after them."], "r²SCAN+rVV10": {"top_eV": -0.85}, "notes_on_the_results": {"doubts": ["At 400 °C its product mostly falls back.", "Its reaction energy is that of a lower form of the product, to which no way was calculated."]}}, {"equation": "SiMe₃(NMe₂) → SiMe₃* + NMe₂*", "doubts": ["Some of these results are doubtful; see the notes after them."], "notes_on_the_results": {"doubts": ["No path was found.", "On its path the molecule comes near its periodic image, so the values include that contact."]}}]}, "AlN": {"cell": "1.00 nm², 144 atoms before the gas, 1×1 k-points and 510 eV", "whole_molecule": {"held_by": "no bond or hydrogen bond, going by distances", "shortest_distances_Å": {"its H to the face's H": 2.11}, "bader_charge_of_the_bound_molecule_e": 0.0, "binding_energy_eV": {"r²SCAN+rVV10": -0.62, "rev-vdW-DF2": -0.55, "optB88-vdW": -0.76, "HSE06-D3(BJ)": -0.64, "ωB97M-V": -0.68, "spread": "0.21 eV (34%)"}, "vibrations": "calculated", "desorption": {"log10_rate_constant_per_second": {"r²SCAN+rVV10": [12.4, "at once", "at once"], "rev-vdW-DF2": ["at once", "at once", "at once"], "optB88-vdW": [11.1, 12.5, "at once"], "HSE06-D3(BJ)": [12.3, "at once", "at once"], "ωB97M-V": [11.9, 13.1, "at once"]}}}, "fastest_reaction_by_r²SCAN+rVV10_at_400_C": {"equation": "N–H* + SiMe₃(NMe₂) → N–SiMe₃* + HNMe₂", "doubts": ["Some of these results are doubtful; see the notes after them."], "sort": "exchange of its NMe₂ with the face's N–H", "lengths_at_its_top_Å": {"N–H, parting": 2.61, "H–N, forming": 1.03, "Si–N, forming": 2.18}, "barrier_eV": {"r²SCAN+rVV10": 2.66, "rev-vdW-DF2": 2.61, "optB88-vdW": 2.63, "HSE06-D3(BJ)": 2.74, "ωB97M-V": 2.67, "spread": "0.13 eV (5%)"}, "top_eV": {"r²SCAN+rVV10": 2.04, "rev-vdW-DF2": 2.06, "optB88-vdW": 1.87, "HSE06-D3(BJ)": 2.1, "ωB97M-V": 2.0, "spread": "0.23 eV (11%)"}, "reaction_energy_with_the_by_product_in_the_gas_eV": {"r²SCAN+rVV10": 0.66, "rev-vdW-DF2": 0.71, "optB88-vdW": 0.61, "HSE06-D3(BJ)": 0.6, "ωB97M-V": 0.6, "spread": "0.11 eV (17%)"}, "the_same_with_the_product_settled_to_a_lower_form_which_the_rates_do_not_use_eV": {"r²SCAN+rVV10": 0.41, "rev-vdW-DF2": 0.48, "optB88-vdW": 0.39, "HSE06-D3(BJ)": 0.33, "ωB97M-V": 0.36, "spread": "0.15 eV (37%)"}, "desorption_barrier_of_the_by_product_eV": {"r²SCAN+rVV10": 0.46, "rev-vdW-DF2": 0.42, "optB88-vdW": 0.56, "HSE06-D3(BJ)": 0.45, "ωB97M-V": 0.48, "spread": "0.14 eV (30%)"}, "vibrations": "calculated", "log10_prefactor_per_second_at_400_C": 9.9, "notes_on_the_results": {"doubts": ["Another proposed path, which might be lower, came to nothing in DFT."]}}}}, "inhibitor_layers": {"Mo(110)": {"form": "a layer of SiC₅H₁₄N from SiMe₃(NMe₂), held by C–Mo and N–Mo bonds (SiMe₃(NMe₂) → SiC₅H₁₄N* + ½ H₂)", "molecules_in_the_cell": 3, "molecules_per_nm2": 2.0, "height_Å": 5.5, "bonds_to_the_face": {"C–Mo": {"for_each_molecule": 2.3, "mean_Å": 2.36}, "N–Mo": {"for_each_molecule": 1.0, "mean_Å": 2.44}}, "share_of_the_face_hidden_from_above": 0.82, "widest_opening_from_above_Å": 1.9, "widest_opening_with_one_missing_Å": 7.2, "energy_of_adding_the_first_eV": {"r²SCAN+rVV10": -1.64, "rev-vdW-DF2": -1.46, "optB88-vdW": -1.42, "spread": "0.22 eV (13%)"}, "loss_by_heat": {"equation": "C₅H₁₄NSi* → CH₂* + C₄H₁₂NSi*", "doubts": ["Only the scission of one of each molecule's Si–C bonds was searched. Its other bonds may part far sooner.", "Some of these results are doubtful; see the notes after them."], "top_eV": {"r²SCAN+rVV10": 0.28, "rev-vdW-DF2": 0.26, "optB88-vdW": 0.36, "spread": "0.10 eV (36%)"}, "vibrations": "calculated and estimated", "log10_rate_of_crossing_its_top_per_molecule_per_second": {"r²SCAN+rVV10": [10.1, 10.6, 11.0], "rev-vdW-DF2": [10.3, 10.8, 11.1], "optB88-vdW": [9.4, 10.1, 10.5], "spread": [0.9, 0.7, 0.6]}, "notes_on_the_results": {"doubts": ["By r²SCAN+rVV10 at 400 °C its product mostly falls back, so its rate of crossing is an upper limit on its decomposing by this path.", "In C₅H₁₄NSi* → CH₂* + C₄H₁₂NSi* nothing was followed to the gas. Its products lie where the path ended, which may be far above their lowest places. So the molecule may decompose nearly as fast as it crosses that top."]}}, "loss_by_H₂": {"equation": "C₅H₁₄NSi* + H₂ → SiMe₃(NMe₂) + H*", "doubts": ["Some of these results are doubtful; see the notes after them."], "reaction_energy_with_the_by_product_in_the_gas_eV": {"r²SCAN+rVV10": 0.46, "rev-vdW-DF2": 0.46, "optB88-vdW": 0.58, "spread": "0.12 eV (26%)"}, "vibrations": "calculated", "notes_on_the_results": {"doubts": ["Its path passes through a minimum at -1.47 eV in r²SCAN+rVV10, and its rate includes the wait there, with another state's vibrations standing in for that minimum's.", "This is of H₂'s binding. The bound molecule has a bond far longer than in the gas (H–H, by 25%), so it's only loosely called whole.", "The layer is crowded, in that its weakest molecule gains 0.4 eV less than a lone one in r²SCAN+rVV10. Any one molecule's loss can relieve that, so a fast loss may only thin the layer."]}}}, "AlN": {"no_layer": "No layer was built, since by r²SCAN+rVV10 the whole molecule leaves within a second even at 100 °C, and no reaction that was found would leave a lasting product within an hour at 1 kPa and up to 400 °C."}}, "precursor_on_a_layer_with_one_molecule_missing": {"Mo(110)": {"note": "These take the layer as given, though r²SCAN+rVV10 doesn't show it to stay at 250 or 400 or 550 °C.", "cell": "1.54 nm², with 130 atoms in the slab and its layer, 2×2 k-points and a cutoff of 540 eV", "not_searched": ["No further reaction was searched, since in the learned potential the precursor reacts freely with the face itself."], "whole_molecule": {"held_by": "bonding of its Mo to the face's Mo, bonding of its O to the face's Mo and bonding of its Cl to the face's Mo", "shortest_distances_Å": {"its Mo to the face's Mo": 2.47}, "height_of_its_Mo_above_the_undisturbed_layer's_highest_heavy_atom_Å": -2.9, "bader_charge_of_the_bound_molecule_e": -2.63, "binding_energy_eV": {"r²SCAN+rVV10": -5.57, "rev-vdW-DF2": -5.04, "optB88-vdW": -5.07, "spread": "0.53 eV (10%)"}, "vibrations": "estimated", "desorption": {"log10_prefactor_per_second_at_400_C": 18.2, "log10_rate_constant_per_second": {"r²SCAN+rVV10": [-34.4, -22.7, -15.3], "rev-vdW-DF2": [-29.3, -18.7, -12.0], "optB88-vdW": [-29.6, -18.9, -12.2], "spread": [5.1, 4.0, 3.3]}}}, "fastest_reaction_by_r²SCAN+rVV10_at_400_C": {"equation": "MoO₂Cl₂ → MoO₂Cl* + Cl*", "doubts": ["Some of these results are doubtful; see the notes after them."], "sort": "scission of its Mo–Cl bond", "vibrations": "from the clean face and estimated", "notes_on_the_results": {"doubts": ["No barrier was found on the path to its product. By r²SCAN+rVV10 at 400 °C its product mostly falls back, so its rate rests on the assumed further step, and would be higher if that is quicker, as when its parts move apart on the metal or one of them desorbs.", "That nothing hinders its way from the gas is the learned potential's finding alone."]}}, "log10_rate_of_the_fastest_reaction_per_site_per_second": {"r²SCAN+rVV10": [-1.2, -1.0, -0.8], "rev-vdW-DF2": [-1.2, -0.9, -0.8], "optB88-vdW": [-1.1, -0.8, -0.7], "spread": [0.1, 0.2, 0.1]}}}, "comparison": {"about": "These are calculated steps on ideal slabs, and no forecast of whether or where a film grows, even where the methods agree. A rule that we built on such steps called 22 of 50 published cases of selective deposition rightly (44%), where always saying “no selectivity” gets 25. What follows comes from the same states as the rates above. The precursor's uptake is how often an empty site gains it for at least a second. Where the bound molecule stays that long, every collision is assumed to count, less any that a calculated saddle before that state turns back. Otherwise it's the collisions times the chance of its likeliest reaction that leaves its central atom there. It has a range where a product can fall back or carry that atom off, or where the whole molecule, if it ignored its neighbours, would fill most sites but leaves within a second, as the further step that uses that state up takes a second or no time. Where r²SCAN+rVV10 has a by-product leave within that second, its calculated exit is the further step, and gives no range. By our own criterion the inhibitor stays where a lone molecule takes the layer's form within 100 s at 100 Pa, and then can't return to the gas within a second. A form that loses an H to a metal, or an acidic one to a bare metallic nitride's N or a metal's adsorbed O (whose hop to the metal is assumed), stays instead unless it's over 0.2 eV uphill in free energy, with that H adsorbed or gone as H₂ at 0.1 Pa, and always where we lack the H's energy. The layer is then taken to be complete, unless heat removes one of its molecules, or takes one over the top of a scission on a metal (other than a β hydrogen's), within a second, which may only thin it, and the precursor then has no rate. Nor has it where a form that wouldn't last crosses such a top, or loses one of two fragments other than H, sooner than it returns to the gas. Otherwise, where no form stays the surface is taken to be clean, though a few molecules may still break there, and where only another form does, whose layer wasn't calculated, the precursor has no rate. A layer is full by our own cut-off on what a further molecule gains, and a missing molecule's site is as it was before the inhibitor came. Further bonds, cross-links and reactions of a molecule's leftover ligands are left out, and only a few sorts of loss were searched. A form that has given off a by-product is assumed not to return, though on a hydroxylated oxide it might, by taking a neighbouring OH's proton.", "the_inhibitor's_fate": {"Mo(110)": {"note": "These leave out a possible way of decomposing, which wasn't searched.", "r²SCAN+rVV10": ["thins or decomposes", "thins or decomposes", "thins or decomposes"], "rev-vdW-DF2": ["thins or decomposes", "thins or decomposes", "thins or decomposes"], "optB88-vdW": ["thins or decomposes", "thins or decomposes", "thins or decomposes"]}, "AlN": {"r²SCAN+rVV10": ["reacts too slowly to stay", "reacts too slowly to stay", "reacts too slowly to stay"], "rev-vdW-DF2": ["reacts too slowly to stay", "reacts too slowly to stay", "reacts too slowly to stay"], "optB88-vdW": ["reacts too slowly to stay", "reacts too slowly to stay", "reacts too slowly to stay"], "HSE06-D3(BJ)": ["reacts too slowly to stay", "reacts too slowly to stay", "reacts too slowly to stay"], "ωB97M-V": ["reacts too slowly to stay", "reacts too slowly to stay", "reacts too slowly to stay"]}}, "log10_of_the_precursor's_uptake_on_Mo(110)_over_that_on_AlN": {"without the inhibitor": {"r²SCAN+rVV10": ["2.1 to 5.4", "2.9 to 5.5", "3.4 to 5.5"], "rev-vdW-DF2": ["3.9 to 7.1", "4.4 to 6.8", "4.6 to 6.6"], "optB88-vdW": ["3.0 to 6.0", "3.7 to 5.9", "4.0 to 5.9"], "spread": [1.8, 1.5, 1.2]}}, "at_400_C": {"without the inhibitor": "By r²SCAN+rVV10, on Mo(110) the precursor binds by 5.1 eV and stays, and is assumed to be taken up at every collision, which is an upper limit, as any barrier on its way in is left out. On Mo(110) its bound state already has a bond far longer than in the gas, and so is partly reacted. On AlN the precursor is taken up by reacting (N–H* + MoO₂Cl₂ → N–MoO₂Cl* + HCl), at about 10^-1 s⁻¹, or at about 10^1 s⁻¹ if the product of another path (N–H* + MoO₂Cl₂ → N–MoOCl₂(OH)*), which can fall back, is used up at once. On AlN part of that reaction's way has no calculated top, so the rate may be too high. On AlN that reaction may have an easier way than the one that is given, so the rate may be too low. Its calculated uptake is at least tenfold faster on Mo(110) by all 3 methods."}}, "run_times": {"about": "Measured hours of all the calculations that this pair draws on, most of which other records share. A card is a GPU.", "programs": ["dft", "dft", "PET-MAD-S 1.6.0", "simple-dftd3 1.7"], "r²SCAN+rVV10": {"core_hours": 1314.68, "card_hours": 0.24}, "rev-vdW-DF2": {"core_hours": 118.9}, "optB88-vdW": {"core_hours": 108.7}, "HSE06-D3(BJ)": {"core_hours": 1.83, "card_hours": 0.09}, "ωB97M-V": {"core_hours": 7.62, "card_hours": 0.14}, "searches, and other runs": {"core_hours": 413.91, "card_hours": 0.16}}}